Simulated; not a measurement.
{"formula": "LiH2C5O4", "space_group": "P-1", "property": "pair of antisites", "of": {"defect": "C and O on each other's sites", "ends_as": "another defect, in which an exchanged atom lies far from the site that it was given", "charge": 0}, "method": {"name": "r²SCAN supercell, relaxed in a fixed cell", "program": "dft", "known_error": "It wasn't checked against measurement; in our tests larger cells changed it by up to 0.52 eV, and may change it by more where the two atoms aren't neighbours or leave their sites."}, "notes": ["Two nearby atoms of unlike elements, from among C and O, were exchanged in a supercell of 96 atoms that repeats every 10.1 Å, and all atoms were relaxed in the fixed cell.", "Only the neutral defect was calculated, though in a crystal with a gap a charged one may cost less.", "An element's sites are numbered in the order in which the structure lists them.", "The remaining notes are on the crystal's structure and ground state.", "The gap in r²SCAN is typically 20 to 30% too narrow, by our tests."], "values": {"energy_to_exchange_two_nearby_atoms_eV": 4.35}, "structure": {"cell": {"a": 5.067, "b": 7.146, "c": 7.271, "alpha": 83.01, "beta": 75.9, "gamma": 81.79}, "sites": [["Li", "2i", 0.2494, 0.0308, 0.387], ["H", "2i", 0.1775, 0.1654, 0.0439], ["H", "2i", 0.3523, 0.4382, 0.3339], ["C", "2i", 0.0985, 0.3135, 0.0262], ["C", "2i", 0.1472, 0.6208, 0.8538], ["C", "2i", 0.2501, 0.4278, 0.8815], ["C", "2i", 0.2762, 0.7684, 0.7056], ["C", "2i", 0.4934, 0.6768, 0.2317], ["O", "2i", 0.1217, 0.8976, 0.6405], ["O", "2i", 0.2997, 0.5827, 0.3378], ["O", "2i", 0.4643, 0.2412, 0.3427], ["O", "2i", 0.467, 0.8507, 0.2205]], "relaxed_in": "r²SCAN", "starting_structure": "a measured one from the Crystallography Open Database"}, "ground_state": {"method": "r²SCAN", "program": "dft", "energy_above_hull_meV_per_atom": 135, "magnetic_order": "none"}, "notes_on_the_results": {"notes": ["The cheapest pair that stays exchanged is C1–O2 (3.55 Å), whose exchange takes 4.35 eV.", "The exchanged C ends 0.7 Å from the site that it was given, so the energy is that of what the swap turns into, and not of a plain pair of antisites. The distances that shorten by 0.4 Å or more, to under 3.6 Å, are 1 H–O from 2.29 to 0.97 Å, 1 C–O from 2.46 to 1.40 Å, 1 C–C from 3.05 to 2.40 Å, 1 H–Li from 3.96 to 2.72 Å, 1 C–Li from 3.96 to 3.38 Å, 1 C–H from 2.54 to 1.92 Å and 13 more, which may include new bonds. In all, 2 H and 1 C move by 0.7 to 1.2 Å.", "The crystal's gap in r²SCAN is 3.33 eV, and the swap leaves 2.0 electrons in it, about 1.0 eV above the valence band, and 2.0 electrons in it, about 1.9 eV above the valence band, and 2.0 electrons in it, about 2.4 eV above the valence band.", "A learned potential (PET-OMat) gave DFT its first guesses, and found no other low minimum by pushing the atoms around this pair, leaving aside any in which it goes back. Also relaxed: C1–O3 (3.24 Å), 0.86 eV higher; C2–O2 (3.49 Å), 0.89 eV higher; C4–O1 (4.41 Å), 3.04 eV higher; C4–O1 (1.25 Å), 3.51 eV higher; C4–O3 (1.27 Å), 3.85 eV higher. C5–O4 (1.23 Å) doesn't count, since on relaxing one of the two atoms goes back to its own site. But the exchange of C5–O4 (1.23 Å) then leaves another defect, with an atom of H 1.5 Å from the nearest H site. That takes only about 3.8 eV, on the relaxation's k-points and with no further check, so the crystal may disorder more easily than its swap suggests. Further pairs were relaxed only with that potential, which puts C1–O2 (3.65 Å), C5–O1 (3.53 Å), C1–O4 (2.70 Å) and 27 more higher, though it can misrank them. The relaxation kept any symmetry that the pair has, which may be all that stops its atoms from going back."]}, "run_times": {"this_property": ["The learned potential PET-OMat, relaxations of a supercell with an antisite pair, 2 runs (96 atoms): 7.0 min (6 defect positions) and 8.0 min (31 defect positions) on 16 vCPUs (AMD EPYC).", "r²SCAN relaxation in a fixed cell, 10 runs (96 atoms, 8 k-points): from 22 s (6 steps) to 95 s (spin-polarised, 13 steps) on 16 vCPUs (AMD EPYC), summing to 7.9 min.", "r²SCAN single point, 17 runs: from 6 s (24 atoms, 108 k-points) to 47 s (96 atoms, 8 k-points, spin-polarised) on 16 vCPUs (AMD EPYC), summing to 8.4 min.", "r²SCAN single point (24 atoms, 32 k-points): 9 s on 4 vCPUs (AMD EPYC).", "Together these used 8.4 vCPU-hours.", "Its runs, timed or not, include those on the perfect crystal."]}}